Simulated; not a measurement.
{"formula": "LaAcO2(O2)", "space_group": "Cm", "property": "elastic stiffness", "method": {"name": "r²SCAN, from the stresses under strains of about 1% with the atoms relaxed, at 0 K", "program": "dft", "known_error": "In our tests of r²SCAN on semiconductors and insulators without moments, the bulk modulus was typically 6% from the measured one (167 crystals), and the shear modulus 4%, mostly too high (57)."}, "notes": ["The constants are the independent ones, in Voigt's notation, with x along a and y in the plane of a and b.", "The first three moduli are a polycrystal's, as Hill's means of Reuss's and Voigt's bounds, and they give the sound speeds and the Debye temperature. The hydrostatic bulk modulus is a single crystal's, in the limit of zero pressure. The minimum conductivity is Cahill's estimate of what vibrations alone would carry in the same solid fully disordered, at high temperature, and isn't the crystal's.", "An elastically stable crystal can still have unstable vibrations.", "The values leave out spin–orbit coupling.", "The remaining notes are on the crystal's structure and ground state.", "The gap in r²SCAN is typically 20 to 30% too narrow, by our tests."], "values": {"bulk_modulus_GPa": 121, "shear_modulus_GPa": 49.7, "young_modulus_GPa": 131, "poisson_ratio": 0.32, "elastically_stable": true, "elastic_constants_GPa": {"C11": 187, "C12": 102, "C13": 83.4, "C22": 187, "C23": 91.6, "C33": 170, "C44": 48.4, "C55": 65.1, "C66": 52.7, "C15": 4.9, "C25": 3.0, "C35": 22.1, "C46": 8.8}, "density_g_per_cm3": 7.27, "hydrostatic_bulk_modulus_GPa": 119, "bulk_modulus_bounds_GPa": [119, 122], "shear_modulus_bounds_GPa": [48.4, 51.1], "universal_anisotropy_index": 0.3, "bulk_over_shear_modulus": 2.42, "young_moduli_along_x_y_z_GPa": [122, 115, 111], "linear_compressibilities_along_x_y_z_per_TPa": [2.57, 2.19, 3.63], "longitudinal_sound_speed_km_per_s": 5.07, "transverse_sound_speed_km_per_s": 2.62, "mean_sound_speed_km_per_s": 2.93, "debye_temperature_K": 343, "minimum_lattice_thermal_conductivity_W_per_m_K": 0.89}, "structure": {"cell": {"a": 6.935, "b": 4.206, "c": 6.79, "beta": 97.61}, "sites": [["La", "2a", 0, 0, 0], ["Ac", "2a", 0.4005, 0, 0.4638], ["O", "2a", 0.0447, 0, 0.3603], ["O", "2a", 0.3527, 0, 0.0852], ["O", "2a", 0.6299, 0, 0.81], ["O", "2a", 0.7724, 0, 0.6644]], "relaxed_in": "r²SCAN", "starting_structure": "a calculated one from the Alexandria database"}, "ground_state": {"method": "r²SCAN", "program": "dft", "energy_above_hull_meV_per_atom": 8, "magnetic_order": "none"}, "run_times": {"this_property": ["r²SCAN relaxation in a fixed cell for the elastic constants, 5 runs (6 atoms, 196 k-points): from 19 s (3 steps) to 50 s (7 steps) on 4 vCPUs (AMD EPYC), summing to 3.4 min.", "r²SCAN relaxation in a fixed cell for the elastic constants, 4 runs (6 atoms, 196 k-points): from 24 s (6 steps) to 25 s (7 steps) on 16 vCPUs (AMD EPYC), summing to 97 s.", "Together these used 40 vCPU-minutes."]}}